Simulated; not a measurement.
{"formula": "Rb3LaF7", "space_group": "Cm", "property": "relaxed structure and formation energy", "method": {"name": "r²SCAN", "program": "dft", "known_error": "On oxides and halides in our tests, it missed measured formation enthalpies by 0.07 eV per atom and volumes by 1% on average. Its competing phases and elements may have used any of our builds. Put on one zero, their energies agreed within 0.13 meV per atom in nine of ten, but about one magnetic run in fifty ended in another state."}, "notes": ["A learned potential took the relaxation's first steps, and DFT finished it. No distortion of lower symmetry was looked for, except any that an order of spins or orbitals brings, so the crystal may be unstable against one.", "The hull is built from a list of measured and predicted phases of these elements, in the same method. Most of those were relaxed by a learned potential and then loosely by DFT, which in a few left the potential's cell as it was.", "The states at the Fermi level are averaged over about 0.1 eV.", "A label such as Rb1 counts that element's sites, in the structure's order.", "The formation energy is relative to bcc Rb, double hcp La and F₂ molecules.", "Our list of phases has no other structure of this formula, so none was compared.", "r²SCAN can give a metal moments that are too large, or that the real one lacks, and can choose the wrong order."], "caution": "Some of these results are doubtful; see the notes after them.", "structure": {"cell": {"a": 9.727, "b": 9.258, "c": 7.105, "beta": 132.25}, "sites": [["Rb", "2a", 0, 0, 0], ["Rb", "4b", 0.0108, 0.2708, 0.5629], ["La", "2a", 0.5601, 0, 0.1164], ["F", "2a", 0.3738, 0, 0.212], ["F", "2a", 0.6757, 0, 0.9174], ["F", "2a", 0.8637, 0, 0.503], ["F", "4b", 0.1219, 0.2544, 0.2813], ["F", "4b", 0.3787, 0.1962, 0.8167]], "relaxed_in": "r²SCAN", "before_relaxation": {"source": "a calculated one from the Alexandria database", "space_group": "Cm", "cell": {"a": 9.554, "b": 9.388, "c": 7.207, "beta": 129.3}, "sites": [["Rb", "2a", 0, 0, 0], ["Rb", "4b", 0.0044, 0.2728, 0.5621], ["La", "2a", 0.5552, 0, 0.1161], ["F", "2a", 0.3769, 0, 0.2305], ["F", "2a", 0.6742, 0, 0.9173], ["F", "2a", 0.8468, 0, 0.4962], ["F", "4b", 0.1154, 0.2563, 0.2647], ["F", "4b", 0.3675, 0.184, 0.8221]]}}, "values": {"formation_energy_eV_per_atom": -3.175, "energy_above_hull_meV_per_atom": 88, "cohesive_energy_eV_per_atom": 4.3, "band_gap_eV": 0.0, "states_at_fermi_level_per_eV_per_atom": 0.23, "unenhanced_sommerfeld_coefficient_mJ_per_K2_per_mol_of_atoms": 0.55, "density_g_per_cm3": 3.7, "volume_Å3_per_atom": 21.53, "magnetic_order": "ferromagnetic", "kind_of_order_is_decided_in_this_method": false, "net_moment_μB_per_formula_unit": 1.0, "dimensions_of_bonding": 3, "is_polar": true, "nearest_neighbours_Å": {"La–F": 2.31, "Rb–F": 2.77}, "neighbours": {"Rb1": "7 F at 2.79 to 2.99 Å", "Rb2": "7 F at 2.77 to 2.86 Å", "La": "7 F at 2.31 to 2.44 Å", "F1, F2, F3, F4 and F5": "1 La at 2.31 to 2.44 Å and 3 Rb at 2.77 to 2.99 Å"}, "lowest_mixture_of_other_formulas": [{"formula": "RbLaF4", "space_group": "Pnma", "share_of_atoms": 0.545, "formation_energy_eV_per_atom": -4.007, "structure_is_from": "the Materials Project"}, {"formula": "RbF2", "space_group": "I4/mmm", "share_of_atoms": 0.273, "formation_energy_eV_per_atom": -2.038, "structure_is_from": "Alexandria"}, {"formula": "RbF", "space_group": "Fm-3m", "share_of_atoms": 0.182, "formation_energy_eV_per_atom": -2.87, "structure_is_from": "the Materials Project"}], "energy_above_that_mixture_meV_per_atom": 88}, "notes_on_the_results": {"notes": ["The magnetic order is undecided, since the lowest states are too close to rank with confidence.", "Any gap is under 0.05 eV. Its Fermi level lies about 0.2 eV below a gap of about 6.3 eV, with 1 hole between them for every 11 atoms. The crystal's carriers and moments are those of holes in its anions' p bands. A functional without exact exchange spreads such holes too far, and so can a hybrid on the same symmetric structure. A real crystal would probably trap them, on single anions or in bonds between two, and not be a magnetic metal."]}, "run_times": {"relaxation_and_ground_state": ["The learned potential PET-MAD, first guess at the structure, which DFT may not use (11 atoms): 13 s on 4 vCPUs (Intel Xeon).", "r²SCAN single point, 8 runs (11 atoms): from 17 s (75 k-points, light settings) to 36 s (100 k-points, spin-polarised, light settings) on 4 vCPUs (Intel Xeon), summing to 3.7 min.", "r²SCAN single point, 21 runs (spin-polarised): from 5 s (22 atoms, 36 k-points, light settings) to 61 s (22 atoms, 216 k-points) on 16 vCPUs, summing to 6.8 min.", "r²SCAN relaxation, 2 runs (11 atoms, 180 k-points, spin-polarised): 9 s (2 steps) and 69 s (8 steps) on 16 vCPUs.", "r²SCAN single point with band energies, 2 runs (11 atoms, 432 k-points, spin-polarised): 15 s (bands at 29 k-points) and 66 s (bands at 273 k-points) on 16 vCPUs.", "Together these used 2.8 vCPU-hours."]}}